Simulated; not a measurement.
{"formula": "Ti6RhSn2", "space_group": "P-62m", "property": "relaxed structure and formation energy", "method": {"name": "r²SCAN", "program": "dft", "known_error": "On alloys and other crystals with few anions or none in our tests, it missed measured formation enthalpies by 0.05 eV per atom and volumes by 1.5% on average. Its competing phases and elements may have used any of our builds. Put on one zero, their energies agreed within 0.13 meV per atom in nine of ten, but about one magnetic run in fifty ended in another state."}, "notes": ["A learned potential took the relaxation's first steps, and DFT finished it. No distortion of lower symmetry was looked for, except any that an order of spins or orbitals brings, so the crystal may be unstable against one.", "The values with spin–orbit coupling rest on a further run, with no atom moved. All the others leave it out.", "The hull is built from a list of measured and predicted phases of these elements, in the same method. Most of those were relaxed by a learned potential and then loosely by DFT, which in a few left the potential's cell as it was.", "In our tests the cohesive energies of 22 transition metals missed by 0.4 eV per atom on average, and a compound carries its elements' errors in proportion.", "The states at the Fermi level are averaged over about 0.1 eV.", "A label such as Ti1 counts that element's sites, in the structure's order.", "The formation energy is relative to ω-Ti (lower in r²SCAN than its usual form), fcc Rh and grey Sn.", "Our list of phases has no other structure of this formula, so none was compared.", "r²SCAN puts grey tin, the reference for Sn, about 0.1 eV per atom too far below white tin, the metal (against the real difference in Mehl et al., arXiv:2010.07168). So a metal's formation energy can be about 0.1 eV too high for each Sn atom, as our fit to measured intermetallics also finds, with a wide scatter. That changes its energy above the hull only where elemental Sn is a competing phase."], "structure": {"cell": {"a": 7.608, "c": 3.212}, "sites": [["Ti", "3f", 0.3882, 0, 0], ["Ti", "3g", 0.7458, 0, 0.5], ["Rh", "1a", 0, 0, 0], ["Sn", "2d", "1/3", "2/3", 0.5]], "relaxed_in": "r²SCAN", "before_relaxation": {"source": "a calculated one from the Alexandria database", "space_group": "P-62m", "cell": {"a": 7.623, "c": 3.236}, "sites": [["Ti", "3f", 0.386, 0, 0], ["Ti", "3g", 0.745, 0, 0.5], ["Rh", "1a", 0, 0, 0], ["Sn", "2d", "1/3", "2/3", 0.5]]}}, "values": {"formation_energy_eV_per_atom": -0.412, "energy_above_hull_meV_per_atom": 65, "cohesive_energy_eV_per_atom": 4.86, "band_gap_eV": 0.0, "states_at_fermi_level_per_eV_per_atom": 0.84, "unenhanced_sommerfeld_coefficient_mJ_per_K2_per_mol_of_atoms": 1.97, "density_g_per_cm3": 6.47, "volume_Å3_per_atom": 17.89, "magnetic_order": "none", "formation_energy_with_spin_orbit_eV_per_atom": -0.413, "band_gap_with_spin_orbit_eV": 0.0, "states_at_fermi_level_with_spin_orbit_per_eV_per_atom": 0.84, "dimensions_of_bonding": 3, "is_polar": false, "nearest_neighbours_Å": {"Ti–Rh": 2.51, "Ti–Sn": 2.85}, "neighbours": {"Ti1": "4 Sn at 2.85 Å, 1 Rh at 2.95 Å and 8 Ti (4 at 3.05, 2 at 3.16 and 2 at 3.21 Å)", "Ti2": "2 Rh at 2.51 Å (79° apart), 2 Sn at 2.88 Å and 10 Ti at 3.05 to 3.35 Å", "Rh": "9 Ti (6 at 2.51 and 3 at 2.95 Å)", "Sn": "9 Ti (6 at 2.85 and 3 at 2.88 Å) and 2 Sn at 3.21 Å"}, "shortest_distances_of_other_pairs_Å": {"Rh–Rh": 3.21}, "lowest_mixture_of_other_formulas": [{"formula": "Ti2Sn", "space_group": "P6_3/mmc", "share_of_atoms": 0.667, "formation_energy_eV_per_atom": -0.382, "structure_is_from": "the Materials Project"}, {"formula": "Ti2Rh", "space_group": "I4/mmm", "share_of_atoms": 0.333, "formation_energy_eV_per_atom": -0.667, "structure_is_from": "the Materials Project"}], "energy_above_that_mixture_meV_per_atom": 65}, "notes_on_the_results": {"notes": ["No lower state came from starting with parallel or opposed spins."]}, "run_times": {"relaxation_and_ground_state": ["The learned potential PET-MAD, first guess at the structure, which DFT may not use (9 atoms): 11 s on 4 vCPUs (Intel Xeon).", "r²SCAN single point, 11 runs (9 atoms): from 12 s (396 k-points, light settings) to 34 s (275 k-points, spin-polarised, light settings) on 4 vCPUs (Intel Xeon), summing to 4.5 min.", "r²SCAN single point, 2 runs (18 atoms, spin-polarised, light settings): 23 s (198 k-points) and 24 s (150 k-points) on 16 vCPUs (AMD EPYC).", "r²SCAN relaxation (9 atoms, 300 k-points, 6 steps): 45 s on 4 vCPUs (Intel Xeon).", "r²SCAN relaxation (9 atoms, 735 k-points, 5 steps): 13 s on 16 vCPUs (AMD EPYC).", "r²SCAN single point with band energies (9 atoms, 300 k-points, bands at 144 k-points): 7 s on 16 vCPUs (AMD EPYC).", "r²SCAN single point with density of states (9 atoms, 144 k-points, 1,152-point k-mesh for the density of states): 22 s on 4 vCPUs (Intel Xeon).", "r²SCAN+SOC single point with density of states (9 atoms, 144 k-points, 1,152-point k-mesh for the density of states): 12 s on 16 vCPUs (AMD EPYC).", "Together these used 44 vCPU-minutes."]}}